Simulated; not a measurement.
{"formula": "Ti3Mn2Pd", "space_group": "P4/mmm", "property": "relaxed structure and formation energy", "method": {"name": "r²SCAN", "program": "dft", "known_error": "On alloys and other crystals with few anions or none in our tests, it missed measured formation enthalpies by 0.05 eV per atom and volumes by 1.5% on average. Its competing phases and elements may have used any of our builds. Put on one zero, their energies agreed within 0.13 meV per atom in nine of ten, but about one magnetic run in fifty ended in another state."}, "notes": ["A learned potential took the relaxation's first steps, and DFT finished it. No distortion of lower symmetry was looked for, except any that an order of spins or orbitals brings, so the crystal may be unstable against one.", "The hull is built from a list of measured and predicted phases of these elements, in the same method. Most of those were relaxed by a learned potential and then loosely by DFT, which in a few left the potential's cell as it was.", "In our tests the cohesive energies of 22 transition metals missed by 0.4 eV per atom on average, and a compound carries its elements' errors in proportion.", "The states at the Fermi level are averaged over about 0.1 eV.", "A label such as Ti1 counts that element's sites, in the structure's order.", "The formation energy is relative to ω-Ti (lower in r²SCAN than its usual form), antiferromagnetic δ-Mn (lower in r²SCAN than its usual form) and fcc Pd (ferromagnetic in r²SCAN, unlike the real metal; the moments lower that metal by about 10 meV per Pd atom).", "Our list of phases has no other structure of this formula, so none was compared."], "values": {"formation_energy_eV_per_atom": -0.32, "energy_above_hull_meV_per_atom": 0, "cohesive_energy_eV_per_atom": 4.42, "band_gap_eV": 0.0, "states_at_fermi_level_per_eV_per_atom": 0.25, "unenhanced_sommerfeld_coefficient_mJ_per_K2_per_mol_of_atoms": 0.59, "density_g_per_cm3": 7.21, "volume_Å3_per_atom": 13.82, "magnetic_order": "none", "dimensions_of_bonding": 3, "is_polar": false, "nearest_neighbours_Å": {"Ti–Mn": 2.51, "Ti–Pd": 2.74}, "neighbours": {"Ti1": "8 Mn at 2.62 Å and 6 Ti (2 at 2.85 and 4 at 3.01 Å)", "Ti2": "4 Mn at 2.51 Å, 4 Pd at 2.74 Å and 6 Ti (1 at 2.85, 4 at 3.01 and 1 at 3.44 Å)", "Mn": "8 Ti (4 at 2.51 and 4 at 2.62 Å), 5 Mn (4 at 3.01 and 1 at 3.05 Å) and 1 Pd at 3.05 Å", "Pd": "8 Ti at 2.74 Å, 4 Pd at 3.01 Å and 2 Mn at 3.05 Å"}, "lowest_mixture_of_other_formulas": [{"formula": "Ti5Mn4Pd", "space_group": "P4/mmm", "share_of_atoms": 0.556, "formation_energy_eV_per_atom": -0.241, "structure_is_from": "OQMD"}, {"formula": "Ti2MnPd", "space_group": "P4/mmm", "share_of_atoms": 0.444, "formation_energy_eV_per_atom": -0.392, "structure_is_from": "OQMD"}], "energy_above_that_mixture_meV_per_atom": -12}, "structure": {"cell": {"a": 3.011, "c": 9.145}, "sites": [["Ti", "1a", 0, 0, 0], ["Ti", "2g", 0, 0, 0.3117], ["Mn", "2h", 0.5, 0.5, 0.167], ["Pd", "1d", 0.5, 0.5, 0.5]], "relaxed_in": "r²SCAN", "before_relaxation": {"source": "a calculated one from the Open Quantum Materials Database", "space_group": "P4/mmm", "cell": {"a": 3.012, "c": 9.161}, "sites": [["Ti", "1a", 0, 0, 0], ["Ti", "2g", 0, 0, 0.3115], ["Mn", "2h", 0.5, 0.5, 0.1663], ["Pd", "1d", 0.5, 0.5, 0.5]]}}, "notes_on_the_results": {"notes": ["The relaxed crystal is itself among the listed phases, one from OQMD.", "No lower state came from starting with parallel or opposed spins.", "Its electrons could fill whole bands, but these overlap the next by at least 0.86 eV."]}, "run_times": {"relaxation_and_ground_state": ["The learned potential PET-OMat, first guess at the structure, which DFT may not use (6 atoms): 11 s on 4 vCPUs (AMD EPYC).", "r²SCAN single point, 18 runs: from 7 s (6 atoms, 384 k-points, light settings) to 34 s (12 atoms, 200 k-points, spin-polarised, light settings) on 4 vCPUs (AMD EPYC), summing to 5.3 min.", "r²SCAN relaxation (6 atoms, 432 k-points, 6 steps): 14 s on 4 vCPUs (AMD EPYC).", "r²SCAN relaxation, 4 runs (6 atoms): from 7 s (1,024 k-points, 4 steps) to 39 s (972 k-points, spin-polarised, 14 steps) on 16 vCPUs (AMD EPYC), summing to 89 s.", "r²SCAN single point, 5 runs (spin-polarised, light settings): from 21 s (6 atoms, 324 k-points) to 49 s (12 atoms, 200 k-points) on 4 vCPUs (AMD EPYC), summing to 2.7 min.", "r²SCAN single point with band energies, 3 runs (6 atoms, 486 k-points): from 8 s (bands at 7 k-points) to 16 s (bands at 247 k-points) on 4 vCPUs (AMD EPYC), summing to 34 s.", "r²SCAN single point with band energies (6 atoms, 486 k-points, bands at 770 k-points): 10 s on 16 vCPUs (AMD EPYC).", "Together these used 62 vCPU-minutes."]}}